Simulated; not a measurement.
{"formula": "WMoS4", "space_group": "P-3m1", "property": "orbital make-up of the electronic states", "method": {"name": "r²SCAN+rVV10, with Löwdin's projections of the states", "program": "our DFT code", "known_error": "In our tests on 61 crystals, our DFT code and VASP agreed within 0.05 eV on a centre and 1 point on a share nine times in ten, but another choice of orbitals often changes a share by 10 to 60% of itself, and typically moves a centre by 0.1 eV, or by 0.3 for an early metal's d and 0.7 for a metal's p."}, "notes": ["Our DFT code projects the states on free atoms' orbitals, made orthogonal by Löwdin's method, and our own script averages over energy, so counts and shares are approximate.", "A shell's centre is the mean energy of the middle 80% of its filled states, over all its element's atoms, and its marks are the means around their 10% and 90% points. Its count includes its share of the bonds, so a formally empty shell has one too.", "Energies are from the valence-band top, and states are counted down to −17 eV. A shell may have gaps between its marks, so its centre is a mean and needn't be a level. Weight in a distant band can pull a mark far out, and the centre too.", "The shares of the highest filled and the lowest empty state are means over any states that are degenerate with them. Those within 0.3 eV can differ, since a flatter band nearby can outweigh that state.", "The rest of the states lies in shells that aren't named, such as most elements' outer s, or in no orbital, as between the atoms. Most metals' empty p shells aren't projected on, so their neighbours' counts and shares take in part of that weight.", "These states are calculated without spin–orbit coupling, which would split W 5d."], "caution": "The crystal's structure or ground state is in some doubt; see the notes after the results.", "structure": {"cell": {"a": 3.172, "c": 24.925}, "sites": [["W", "2d", "1/3", "2/3", 0.1253], ["Mo", "2d", "1/3", "2/3", 0.6247], ["S", "2d", "1/3", "2/3", 0.3128], ["S", "2d", "1/3", "2/3", 0.4377], ["S", "2d", "1/3", "2/3", 0.8121], ["S", "2d", "1/3", "2/3", 0.9374]], "relaxed_in": "r²SCAN+rVV10", "starting_structure": "a calculated one from the Alexandria database"}, "values": {"filled_shells": {"W 5d": {"electrons_per_atom": 4.9, "centre_eV": null, "lower_mark_eV": null, "upper_mark_eV": -1.2}, "Mo 4d": {"electrons_per_atom": 5.1, "centre_eV": -3.8, "lower_mark_eV": null, "upper_mark_eV": -1.3}, "S 3p": {"electrons_per_atom": 4.3, "centre_eV": -4.1, "lower_mark_eV": -6.5, "upper_mark_eV": -1.9}}, "shares_within_0.3_eV_of_the_valence_band_top_percent": {"W 5d": 42, "S 3p": 34, "Mo 4d": 17, "the rest": 7}, "shares_within_0.3_eV_of_the_conduction_band_bottom_percent": {"Mo 4d": 59, "S 3p": 29, "W 5d": 5, "the rest": 7}, "shares_of_the_highest_filled_state_percent": {"W 5d": 44, "S 3p": 34, "Mo 4d": 16, "the rest": 7}, "shares_of_the_lowest_empty_state_percent": {"Mo 4d": 80, "S 3p": 13, "the rest": 7}}, "ground_state": {"method": "r²SCAN+rVV10", "program": "our DFT code", "energy_above_hull_meV_per_atom": 0, "magnetic_order": "none"}, "notes_on_the_results": {"notes": ["Part of W 5d lies far down, among the s bands, which pull its lower mark down to −9.6 eV, and can pull its centre too, which comes out at −3.93 eV, so neither is given as a value.", "Part of Mo 4d lies far down, among the s bands, which pull its lower mark down to −9.0 eV, so that isn't given as a value.", "The remaining notes are on the crystal's structure and ground state.", "The crystal's relaxation moved far from the starting structure.", "At its size, the gap in r²SCAN+rVV10 is typically 20 to 40% too narrow, by our tests, and can be under half the real one."]}, "run_times": {"this_property": ["Our DFT code, r²SCAN+rVV10 single point with density of states (12 atoms, 363 k-points, 1,200-point k-mesh for the density of states): 11 s on 16 vCPUs (AMD EPYC)."]}}